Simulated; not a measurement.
{"formula": "MgPt7Sn2P2", "space_group": "I4/mmm", "property": "band gap", "method": {"name": "HSE06, without phonons or spin–orbit coupling, but for the values that name the coupling", "program": "dft", "known_error": "In our tests HSE06 closed several narrow gaps, of up to 0.3 eV, and an optical one of 0.75 eV. A zero can also be false where the real crystal has a lower symmetry."}, "values": {"band_gap_eV": 0.0, "band_gap_with_spin_orbit_eV": 0.0}, "structure": {"cell": {"a": 3.858, "c": 29.507}, "sites": [["Mg", "2a", 0, 0, 0], ["Pt", "2b", 0, 0, 0.5], ["Pt", "4e", 0, 0, 0.3065], ["Pt", "8g", 0, 0.5, 0.0708], ["Sn", "4e", 0, 0, 0.2121], ["P", "4e", 0, 0, 0.3846]], "relaxed_in": "r²SCAN", "starting_structure": "a calculated one from the Alexandria database"}, "ground_state": {"method": "r²SCAN", "program": "dft", "energy_above_hull_meV_per_atom": 60, "band_gap_eV": 0.0, "band_gap_with_spin_orbit_eV": 0.0, "magnetic_order": "none"}, "notes_on_the_results": {"notes": ["When HSE06 is made self-consistent with spin–orbit coupling, there is still no gap."]}, "run_times": {"this_property": ["HSE06 single point with band energies (12 atoms, 81 k-points, bands at 11 k-points): 31 s on 16 vCPUs (AMD EPYC).", "r²SCAN+SOC single point with band energies (12 atoms, 144 k-points, with a search for the band edges over many further k-points): 24 s on 16 vCPUs (AMD EPYC).", "HSE06+SOC single point with band energies (12 atoms, 81 k-points, bands at 4 k-points): 2.2 min on 32 vCPUs (AMD EPYC).", "Together these used 85 vCPU-minutes."]}}